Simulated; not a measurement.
{"material": "MoSi₂N₄ on WSTe", "family": "stacked monolayers of unlike semiconductors", "design": {"first": "WSTe", "second": "MoSi2N4"}, "what": "The band offsets of one monolayer on another. The barrier for an electron is the second sheet's conduction edge less the first's, and for a hole the first's valence edge less the second's. Where a sheet's two faces are of different elements, the one named last faces the other sheet. A polar sheet's free structure may be given either way up. No sheet's stability was tested. Structures are Cartesian, in Å.", "method": "Each free sheet is relaxed in r²SCAN+rVV10 within its structure type, after a rough relaxation in PBEsol. Its band edges against the vacuum are HSE06's, with r²SCAN's shift by spin–orbit coupling. A slightly strained common cell, relaxed in r²SCAN+rVV10, adds the dipole that joining makes. It stands for a twisted or incommensurate stack, on which the spacing and binding depend. The sheets' mixing of states and screening of each other are left out, as are excitons, and an alloy is one ordered cell. All is in VASP, without spin polarisation.", "check_against_measurements": {"summary": "No barrier for electrons was scored against a measurement in this family. Five between dichalcogenides of Mo, W or Pt were missed by 0.07 eV on average (Baranowski 2017, Li 2021, Catanzaro 2023, Zhao 2024, Zhang 2025). The one that was found for another sheet, from MoS₂ into BN, is converted from two measurements for holes that disagree (Xing 2020, Huberich 2026), and the calculation is 1.3 eV under their mean. The barrier for holes failed its check, mostly through doubtful measurements that it missed by up to 2.8 eV, as from WSe₂ into SnS₂ (Zribi 2019). It was 0.4 to 0.5 eV too small into BN from three dichalcogenides (Ulstrup 2019, Sushko 2020, Magorrian 2022), and 0.4 too large from MoSe₂ into PbI₂ (Xiao 2020). From WS₂ into GaS it is 0.97 eV, against 0.58 for stoichiometric GaS and 0.92 for a sulphur-poor film (Lu 2021). The least change below is a guess from those misses. No binding energy was checked.", "properties": {"barrier for electrons": {"bar": "unchecked", "least_change_taken_as_resolved": "0.6 eV"}}, "failed": {"barrier for holes": "an error in a change of 1.12 eV, against a bar of 0.35 and 1.07 for predicting no change, mostly through three doubtful measurements among nine"}}, "first": {"name": "WSTe", "formula": "WTeS", "structure_type": "trigonal prisms, like MoS₂", "edges_against_the_facing_vacuum_eV": {"r2SCAN": {"valence": -4.419, "conduction": -3.064}, "HSE06": {"valence": -4.64, "conduction": -2.903}, "HSE06_with_spin_orbit_shift": {"valence": -4.597, "conduction": -2.948}}, "edges_in_this_cell's_zone": ["0.06 Å⁻¹ from Γ", "K"], "gap_eV": 1.649, "least_direct_gap_eV": 1.746, "vacuum_rise_from_far_to_facing_side_eV": -1.481, "before_relaxing": {"symbols": ["S", "W", "Te"], "cell": [[3.1702, 0.0, 0.0], [-1.5851, 2.745474, 0.0], [0.0, 0.0, 17.635568]], "positions": [[0.0, 1.830316, 7.0], [0.0, 0.0, 8.583144], [0.0, 1.830316, 10.635568]]}, "relaxed": {"symbols": ["S", "W", "Te"], "cell": [[3.349885, 0.0, 0.0], [-1.674943, 2.901086, 0.0], [0.0, 0.0, 17.371237]], "positions": [[-0.0, 1.934057, 7.0], [-0.0, 0.0, 8.476005], [-0.0, 1.934057, 10.371237]]}}, "second": {"name": "MoSi2N4", "formula": "MoSi2N4", "structure_type": "seven planes, like MoSi₂N₄", "edges_against_the_facing_vacuum_eV": {"r2SCAN": {"valence": -5.444, "conduction": -3.516}, "HSE06": {"valence": -5.892, "conduction": -3.493}, "HSE06_with_spin_orbit_shift": {"valence": -5.893, "conduction": -3.497}}, "edges_in_this_cell's_zone": ["Γ", "K"], "gap_eV": 2.396, "least_direct_gap_eV": 2.538, "vacuum_rise_from_far_to_facing_side_eV": -0.0, "before_relaxing": {"symbols": ["N", "Si", "N", "Mo", "N", "Si", "N"], "cell": [[2.9484, 0.0, 0.0], [-1.4742, 2.553389, 0.0], [0.0, 0.0, 21.283563]], "positions": [[1.4742, 0.85113, 7.0], [0.0, 1.70226, 7.643982], [0.0, 1.70226, 9.463982], [0.0, 0.0, 10.641782], [0.0, 1.70226, 11.819581], [0.0, 1.70226, 13.639581], [1.4742, 0.85113, 14.283563]]}, "relaxed": {"symbols": ["N", "Si", "N", "Mo", "N", "Si", "N"], "cell": [[2.891217, 0.0, 0.0], [-1.445609, 2.503867, 0.0], [0.0, 0.0, 20.957404]], "positions": [[1.445609, 0.834622, 7.0], [0.0, 1.669245, 7.495911], [0.0, 1.669245, 9.231317], [0.0, -0.0, 10.478702], [0.0, 1.669245, 11.726088], [0.0, 1.669245, 13.461494], [1.445609, 0.834622, 13.957404]]}}, "alignment": "type II, with electrons in MoSi₂N₄ and holes in WSTe, 0.97 eV apart", "barriers_from_first_into_second_eV": {"electron": -0.678, "hole": 1.425}, "stack": {"principal_strains": [[-0.0017, -0.0017], [0.0017, 0.0017]], "spacing_A": 3.574, "rigid_binding_meV_per_A2": 19.56, "rise_of_second_sheet_by_the_dipole_eV": -0.129, "before_relaxing": {"symbols": ["S", "W", "Te", "S", "W", "Te", "S", "W", "Te", "N", "Si", "N", "Mo", "N", "Si", "N", "N", "Si", "N", "Mo", "N", "Si", "N", "N", "Si", "N", "Mo", "N", "Si", "N", "N", "Si", "N", "Mo", "N", "Si", "N"], "cell": [[5.792311, 0.0, 0.0], [-2.896155, 5.016288, 0.0], [0.0, 0.0, 27.613641]], "positions": [[1.930771, 3.344192, 7.0], [1e-06, 3.344192, 8.476005], [1.930771, 3.344192, 10.371237], [1.93077, -0.0, 7.0], [0.0, 0.0, 8.476005], [1.93077, -0.0, 10.371237], [-0.965385, 1.672096, 7.0], [2.896156, 1.672096, 8.476005], [-0.965385, 1.672096, 10.371237], [4.654233, 1.006048, 20.613641], [0.31, 1.842096, 20.11773], [0.31, 1.842096, 18.382324], [-1.138077, 2.678144, 17.134939], [0.31, 1.842096, 15.887553], [0.31, 1.842096, 14.152147], [4.654233, 1.006048, 13.656237], [1.758077, 1.006048, 20.613641], [3.206156, 1.842096, 20.11773], [3.206156, 1.842096, 18.382324], [1.758078, 2.678144, 17.134939], [3.206156, 1.842096, 15.887553], [3.206156, 1.842096, 14.152147], [1.758077, 1.006048, 13.656237], [3.206156, 3.514192, 20.613641], [-1.138077, 4.35024, 20.11773], [-1.138077, 4.35024, 18.382324], [0.31, 0.17, 17.134939], [-1.138077, 4.35024, 15.887553], [-1.138077, 4.35024, 14.152147], [3.206156, 3.514192, 13.656237], [0.31, 3.514192, 20.613641], [1.758079, 4.35024, 20.11773], [1.758079, 4.35024, 18.382324], [3.206156, 0.17, 17.134939], [1.758079, 4.35024, 15.887553], [1.758079, 4.35024, 14.152147], [0.31, 3.514192, 13.656237]]}, "relaxed": {"symbols": ["S", "W", "Te", "S", "W", "Te", "S", "W", "Te", "N", "Si", "N", "Mo", "N", "Si", "N", "N", "Si", "N", "Mo", "N", "Si", "N", "N", "Si", "N", "Mo", "N", "Si", "N", "N", "Si", "N", "Mo", "N", "Si", "N"], "cell": [[5.792311, 0.0, 0.0], [-2.896155, 5.016288, 0.0], [0.0, 0.0, 27.901329]], "positions": [[1.930702, 3.344095, 7.00005], [-0.000221, 3.344248, 8.476608], [1.928687, 3.344174, 10.376557], [1.930337, 0.000161, 7.000059], [-0.000317, -0.000259, 8.477857], [1.931058, -0.002452, 10.375941], [-0.965858, 1.671851, 7.0], [2.895697, 1.67211, 8.477887], [-0.964623, 1.674408, 10.375201], [4.654358, 1.006135, 20.901206], [0.31013, 1.842241, 20.40965], [0.310005, 1.842082, 18.67253], [-1.138084, 2.678187, 17.42626], [0.309974, 1.842269, 16.178722], [0.309822, 1.84213, 14.444394], [4.653995, 1.004338, 13.952273], [1.7582, 1.00613, 20.901175], [3.206291, 1.842233, 20.409658], [3.206205, 1.842096, 18.67257], [1.758068, 2.678098, 17.42635], [3.2063, 1.842238, 16.179001], [3.206487, 1.842222, 14.445025], [1.75825, 1.007944, 13.950355], [3.206274, 3.51428, 20.90123], [-1.13794, 4.350361, 20.409658], [-1.138051, 4.350268, 18.672521], [0.309982, 0.169986, 17.426112], [-1.137823, 4.350429, 16.17832], [-1.137758, 4.350658, 14.44351], [3.207513, 3.514226, 13.949216], [0.310128, 3.51428, 20.901329], [1.758206, 4.350372, 20.409646], [1.758121, 4.350247, 18.672514], [3.206185, 0.169995, 17.426211], [1.758108, 4.349699, 16.178586], [1.758222, 4.349427, 14.444095], [0.30956, 3.513895, 13.947269]]}}, "run_times": ["r²SCAN+rVV10 relaxation of a free sheet in VASP, on 10×10 k-points (3 atoms): 247 s on 16 vCPUs (Intel Xeon).", "r²SCAN and HSE06 bands of a free sheet in VASP, on 18×18 k-points, 2 runs (3 to 7 atoms): 421 to 652 s each on 16 vCPUs (AMD EPYC).", "r²SCAN bands of a free sheet with spin–orbit coupling in VASP, on 36×36 k-points, 2 runs (3 to 7 atoms): 406 to 865 s each on 16 vCPUs (AMD EPYC, Intel Xeon).", "r²SCAN+rVV10 relaxation of a free sheet in VASP, on 11×11 k-points (7 atoms): 274 s on 16 vCPUs (AMD EPYC).", "r²SCAN+rVV10 search for the stack's spacing in VASP, on 4×4 k-points (37 atoms): 2,355 s on 16 vCPUs (Intel Xeon).", "r²SCAN+rVV10 relaxation of the stack in VASP, on 4×4 k-points (37 atoms): 844 s on 16 vCPUs (Intel Xeon).", "r²SCAN+rVV10 energy and dipole of the stack in VASP, on 4×4 k-points (37 atoms): 380 s on 16 vCPUs (Intel Xeon).", "r²SCAN+rVV10 energy and dipole of the stack's lower sheet in VASP, on 4×4 k-points (9 atoms): 136 s on 16 vCPUs (Intel Xeon).", "r²SCAN+rVV10 energy and dipole of the stack's upper sheet in VASP, on 4×4 k-points (28 atoms): 359 s on 16 vCPUs (Intel Xeon)."]}